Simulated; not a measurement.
{"formula": "CsSmTiS4", "space_group": "P2_1/m", "property": "relaxed structure and formation energy", "method": {"name": "r²SCAN+rVV10", "program": "our DFT code"}, "notes": ["A learned potential took the relaxation's first steps, and DFT finished it. No distortion of lower symmetry was looked for, except any that an order of spins or orbitals brings, so the crystal may be unstable against one.", "The hull is built from a list of measured and predicted phases of these elements, in the same method. Most of those were relaxed by a learned potential and then loosely by DFT, which in a few left the potential's cell as it was.", "A label such as S1 counts that element's sites, in the structure's order.", "Our list of phases has no other structure of this formula, so none was compared.", "Sm is calculated as trivalent, with its 4f electrons held in the core, so their moment and levels are left out. Its PAW file is pslibrary's, regenerated with an added f projector that was set by agreement with VASP.", "Holding 4f in the core leaves false steps in formation energy from one lanthanide to the next. The energy above the hull mostly cancels these steps. A frozen 4f shell overstates the lanthanides' contraction. In our r²SCAN tests against measured cells, insulators' volumes were typically 2% too large with Pr or Nd and 1 to 2% too small with Dy to Tm, against 0.5% too large with Y, La or Lu. Sm's empty 4f level may really lie below the conduction band, and narrow the gap.", "The gap in r²SCAN+rVV10 is usually too narrow, unless a real 4f level lies inside it."], "values": {"formation_energy_eV_per_atom": -1.89, "energy_above_hull_meV_per_atom": 21, "band_gap_eV": 2.45, "gap_is_direct": false, "least_direct_gap_eV": 2.48, "density_g_per_cm3": 3.83, "volume_Å3_per_atom": 28.42, "magnetic_order_without_4f_moments": "none", "dimensions_of_bonding": 3, "is_polar": false, "nearest_neighbours_Å": {"Ti–S": 2.21, "Sm–S": 2.84, "Cs–S": 3.4}, "neighbours": {"Cs": "8 S at 3.40 to 3.77 Å [1 more S at 4.40 Å]", "Sm": "8 S (4 at 2.84, 2 at 2.88 and 2 at 3.63 Å) and 2 Ti at 3.47 and 3.50 Å [1 more S at 4.10 Å]", "Ti": "4 S (1 at 2.21, 1 at 2.24 and 2 at 2.27 Å) and 2 Sm at 3.47 and 3.50 Å [TiS₄ tetrahedron, angles 99 to 116°]", "S1": "1 Ti at 2.24 Å, 1 Sm at 2.84 Å and 3 Cs (1 at 3.55 and 2 at 3.61 Å)", "S2": "1 Ti at 2.21 Å, 3 Sm (1 at 2.84 and 2 at 3.63 Å) and 1 Cs at 3.40 Å", "S3": "1 Ti at 2.27 Å, 2 Sm at 2.84 and 2.88 Å and 2 Cs at 3.69 and 3.77 Å"}, "lowest_mixture_of_other_formulas": [{"formula": "Cs2TiS3", "space_group": "Cmcm", "share_of_atoms": 0.343, "formation_energy_eV_per_atom": -1.66, "structure_is_from": "the Materials Project"}, {"formula": "CsTi3S6", "space_group": "P-31m", "share_of_atoms": 0.286, "formation_energy_eV_per_atom": -1.639, "structure_is_from": "our own calculations"}, {"formula": "Sm2S3", "space_group": "Pnma", "share_of_atoms": 0.268, "formation_energy_eV_per_atom": -2.435, "structure_is_from": "the Materials Project"}, {"formula": "Sm10S19", "space_group": "P4_2/n", "share_of_atoms": 0.104, "formation_energy_eV_per_atom": -2.143, "structure_is_from": "the Materials Project"}], "energy_above_that_mixture_meV_per_atom": 21}, "structure": {"cell": {"a": 6.624, "b": 6.739, "c": 9.445, "beta": 109.36}, "sites": [["Cs", "2e", 0.2312, 0.25, 0.4402], ["Sm", "2e", 0.2802, 0.25, 0.9549], ["Ti", "2e", 0.7207, 0.25, 0.8329], ["S", "2e", 0.9236, 0.25, 0.6852], ["S", "2e", 0.9345, 0.25, 0.0695], ["S", "4f", 0.487, 0.5052, 0.8009]], "relaxed_in": "r²SCAN+rVV10", "before_relaxation": {"source": "a calculated one from the Alexandria database", "space_group": "P2_1/m", "cell": {"a": 6.738, "b": 6.869, "c": 9.578, "beta": 108.31}, "sites": [["Cs", "2e", 0.2284, 0.25, 0.4385], ["Sm", "2e", 0.2853, 0.25, 0.9551], ["Ti", "2e", 0.7322, 0.25, 0.8393], ["S", "2e", 0.936, 0.25, 0.6929], ["S", "2e", 0.9419, 0.25, 0.0701], ["S", "4f", 0.4999, 0.5017, 0.8074]]}}, "notes_on_the_results": {"notes": ["Through its 8 S, Sm shares edges with 4 Sm and 4 Ti, and corners with 2 Sm. Through its 4 S, Ti shares edges with 4 Sm. That count leaves out Cs.", "The formation energy is relative to bcc Cs, rhombohedral Sm, ω-Ti (lower in r²SCAN+rVV10 than its usual form) and orthorhombic S₈.", "The relaxed crystal is itself among the listed phases, one from Alexandria.", "No moments survive from a start with parallel spins.", "The band gap is indirect, from a point near k = (0.32, 0, 0.27) to a point near k = (0.3, 0, −0.02). At their nearest, the two edges' k-points lie 0.21 Å⁻¹ apart. The least direct gap lies at a point near k = (0.33, 0, 0). Here k is in the reciprocal axes of the conventional cell."], "on_the_method": {"known_error": "On compounds with a large volume per atom in our tests, it missed measured formation enthalpies by 0.06 eV per atom and volumes by 1.7% on average. Its competing phases and elements may have used any of our builds. Put on one zero, their energies agreed within 0.13 meV per atom in nine of ten, but about one magnetic run in fifty ended in another state."}}, "run_times": {"relaxation_and_ground_state": ["The learned potential PET-OMat, first guess at the structure, which DFT may not use (14 atoms): 8 s on 4 vCPUs (Intel Xeon).", "Our DFT code, r²SCAN+rVV10 single point (14 atoms, 24 k-points, spin-polarised): 25 s on 4 vCPUs (Intel Xeon).", "Our DFT code, r²SCAN+rVV10 single point (14 atoms, 96 k-points): 10 s on 16 vCPUs (Intel Xeon).", "Our DFT code, r²SCAN+rVV10 relaxation (14 atoms, 24 k-points, 6 steps): 13 s on 16 vCPUs (Intel Xeon).", "Our DFT code, r²SCAN+rVV10 single point with band energies, 2 runs (14 atoms, 24 k-points): 13 s (bands at 63 k-points) and 22 s (bands at 86 k-points) on 16 vCPUs (Intel Xeon).", "Together these used 18 vCPU-minutes."]}}